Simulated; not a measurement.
{"formula": "Na2TeF6", "space_group": "P-31m", "property": "spin–orbit splittings at the band edges", "method": {"name": "r²SCAN with spin–orbit coupling", "program": "dft", "known_error": "In our tests on 11 semiconductors with no atom heavier than tellurium, r²SCAN's split-off energies were typically 5% under the measured ones (in Carrier and Wei, arXiv:cond-mat/0403409), while its gaps are usually too narrow, and its spin splittings have had only one test against measurement (Sakano et al., arXiv:1205.3005)."}, "notes": ["The bands, and so the gap, were made self-consistent with spin–orbit coupling, with no atom moved.", "The crystal has an inversion, which with time reversal keeps every level twofold, so no band's spins are split.", "Coordinates of k are in the reciprocal axes of the conventional cell.", "The remaining notes are on the crystal's structure and ground state.", "The gap of a halide in r²SCAN is typically 25 to 35% too narrow, by our tests.", "With spin–orbit coupling a gap in r²SCAN is usually too narrow, so it needn't be nearer the real one than the gap without."], "structure": {"cell": {"a": 5.547, "c": 4.851}, "sites": [["Na", "2c", "1/3", "2/3", 0], ["Te", "1b", 0, 0, 0.5], ["F", "6k", 0.309, 0, 0.2544]], "relaxed_in": "r²SCAN", "starting_structure": "a calculated one, made by putting other elements into a structure from the Materials Project or the Crystallography Open Database and relaxing it with the learned potential PET-OMat"}, "values": {"r²SCAN_gap_without_the_coupling_eV": 4.49, "r²SCAN_gap_with_the_coupling_eV": 4.31, "valence_top_at": "near k = (0.67, −0.33, 0.18)", "conduction_bottom_at": "A", "valence_spin_splitting_meV": 0, "valence_spin_splitting_coefficient_α_eV_Å": 0, "conduction_spin_splitting_meV": 0, "conduction_spin_splitting_coefficient_α_eV_Å": 0}, "ground_state": {"method": "r²SCAN", "program": "dft", "energy_above_hull_meV_per_atom": 64, "magnetic_order": "none"}, "notes_on_the_results": {"notes": ["Without the coupling, the conduction edge at A has three levels within 946 meV. With it, the second pair of levels there lies 967 meV higher than the first, and the third 1.42 eV higher. The closest fit to one threefold level has a split-off energy of 836 meV. That doesn't count as a value, since levels so far apart may be unrelated, and fit by chance.", "Without the coupling, the valence edge isn't a threefold level that lies clear of the other bands, so it gets no split-off energy."]}, "run_times": {"this_property": ["r²SCAN+SOC single point with band energies (9 atoms, 80 k-points, with a search for the band edges over many further k-points): 5 s on 16 vCPUs (Intel Xeon)."]}}